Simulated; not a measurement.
{"formula": "KAg2InCl6", "space_group": "R3", "property": "refractive index and optical absorption", "method": {"name": "r²SCAN+rVV10 by independent particles, moved to HSE06's gap, without excitons, local fields, phonons or spin–orbit coupling", "program": "dft", "known_error": "In our tests on 54 crystals with direct gaps over 1.2 eV, it missed the refractive index measured below the gap by 3% on average, while Abbe numbers were about a quarter too high, and absorption near the edge was often only half the measured."}, "notes": ["The onsets share the error of HSE06's gap. In our tests on 80 compounds of Cu or Ag, HSE06 missed the measured gap by 0.35 eV on average, and was usually too narrow.", "The remaining notes are on the crystal's structure and ground state.", "r²SCAN+rVV10 puts Cu's and Ag's filled d levels too high, so such a compound's gap is typically 1 to 2 eV too narrow, and can close."], "values": {"refractive_index_at_long_wavelengths": 1.83, "electronic_permittivity": 3.33, "refractive_index_at_589_nm": 1.86, "refractive_index_at_589_nm_by_polarisation": {"across c": 1.87, "along c": 1.86}, "birefringence_at_long_wavelengths": 0.004, "birefringence_at_589_nm": 0.004, "abbe_number": 29, "onset_of_direct_absorption_at_1_per_μm_eV": 3.93, "onset_above_band_gap_eV": 0.71, "onset_of_direct_absorption_at_10_per_μm_eV": 4.79, "direct_absorption_at_589_nm_per_μm": 0, "efficiency_of_an_ideal_solar_cell_0.5_μm_thick_by_direct_absorption_percent": 0.6}, "structure": {"cell": {"a": 6.871, "c": 18.81}, "sites": [["K", "3a", 0, 0, 0], ["Ag", "3a", 0, 0, 0.189], ["Ag", "3a", 0, 0, 0.7111], ["In", "3a", 0, 0, 0.5173], ["Cl", "9b", 0.0236, 0.3569, 0.1103], ["Cl", "9b", 0.0725, 0.7163, 0.2677]], "relaxed_in": "r²SCAN+rVV10", "starting_structure": "a calculated one from the Alexandria database"}, "ground_state": {"method": "r²SCAN+rVV10", "program": "dft", "energy_above_hull_meV_per_atom": 35, "magnetic_order": "none"}, "notes_on_the_results": {"notes": ["Every transition is moved up by 0.99 eV, which makes the least direct gap 3.23 eV, as in HSE06. That is also its band gap, to within 0.02 eV.", "The transition across r²SCAN+rVV10's least direct gap, at Γ, is weak: its Kane energy 2|p|²/m is 0.04 eV, as a mean over polarisations (0.06 across c and 0.00 along c). That is summed over the 2 transitions within about 0.03 eV of the lowest. The first transition at that point whose mean Kane energy is 1 eV or more lies 1.48 eV higher.", "Direct absorption that is under 1 per μm, but can still matter in a thick piece, begins at the least direct gap of 3.23 eV.", "The polarisations' onsets lie close together: their spread, from where one reaches 1 per μm to where all do, is 0.06 eV.", "Up to 10 eV, the mean ε₂, smoothed by 0.1 eV, has peaks of 0.97 at 4.9 eV and 4.4 at 8.3 eV."]}, "run_times": {"this_property": ["HSE06 single point with band energies (10 atoms, 50 k-points, bands at 2 k-points): 44 s on 16 vCPUs (Intel Xeon).", "r²SCAN+rVV10 single point with independent-particle optics (10 atoms, 4×4×4 k-mesh, 98 bands, k·p interpolation between the k-points): 55 s on 4 vCPUs (Intel Xeon).", "r²SCAN+rVV10 single point with independent-particle optics (10 atoms, 4×4×4 k-mesh, 1 k-point for the optics, 19 empty bands): 60 s on 4 vCPUs (Intel Xeon).", "Together these used 19 vCPU-minutes."]}}